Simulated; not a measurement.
{"formula": "C7H11MnN5O7", "space_group": "P-1", "property": "electric field gradients and quadrupole couplings", "method": {"name": "r²SCAN+rVV10", "program": "dft", "known_error": "In our tests on 74 crystals, none a known magnet or with a U, 83 quadrupole couplings lay typically 10% from the measured ones, but small ones can be far off, and in four salts with nearly degenerate d orbitals Fe's Mössbauer splittings were mostly 1.6 to 3 times too large."}, "notes": ["The gradients are for atoms at rest. Vzz is the tensor's principal value of largest size. A coupling is the size of eQVzz/h, for the isotope's tabulated quadrupole moment Q (Stone, IAEA, INDC(NDS)-0833, 2021). A site's number counts its element's sites in the structure's order.", "The gradients are those of the magnetic state, whose order, uneven filling of the orbitals or slight distortion can give a site a gradient or an asymmetry that the structure's symmetry forbids. Where it makes a site's atoms differ, the largest is given. An NQR line leaves out the hyperfine field of that order, which would split it.", "Our tests had no ²H, and no ¹⁴N in a molecule. Where water or a CH₃, NH₃ or NH₄ group turns, a measured coupling is an average, and can be far smaller.", "The remaining notes are on the crystal's structure and ground state.", "Without a U, the gap in r²SCAN+rVV10 of a compound with moments on an open d shell can be several times too narrow.", "r²SCAN+rVV10 can choose the wrong magnetic order, or give one to a crystal that really has none."], "caution": "Some of these results are doubtful; see the notes after them.", "structure": {"cell": {"a": 7.703, "b": 9.453, "c": 8.448, "alpha": 82.18, "beta": 86.58, "gamma": 72.57}, "sites": [["Mn", "2i", 0.2002, 0.1947, 0.0675], ["C", "2i", 0.0064, 0.4927, 0.9093], ["C", "2i", 0.0813, 0.9567, 0.9505], ["C", "2i", 0.1001, 0.7737, 0.465], ["C", "2i", 0.2543, 0.5411, 0.4493], ["C", "2i", 0.3071, 0.6355, 0.327], ["C", "2i", 0.3383, 0.3862, 0.4595], ["C", "2i", 0.5084, 0.4383, 0.2344], ["O", "2i", 0.0764, 0.3939, 0.1825], ["O", "2i", 0.0711, 0.8444, 0.8954], ["O", "2i", 0.0987, 0.3701, 0.8669], ["O", "2i", 0.2156, 0.0098, 0.9331], ["O", "2i", 0.2808, 0.0512, 0.2804], ["O", "2i", 0.3816, 0.9624, 0.642], ["O", "2i", 0.4604, 0.2037, -0.0166], ["N", "2i", 0.1207, 0.633, 0.5353], ["N", "2i", 0.2093, 0.7812, 0.3387], ["N", "2i", 0.2977, 0.2859, 0.5705], ["N", "2i", 0.4363, 0.5858, 0.2159], ["N", "2i", 0.4678, 0.3393, 0.3475], ["H", "2i", 0.0008, 0.8677, 0.51], ["H", "2i", 0.0469, 0.6072, 0.6349], ["H", "2i", 0.2136, 0.3187, 0.6644], ["H", "2i", 0.2596, 0.9516, 0.2941], ["H", "2i", 0.316, 0.9775, 0.7438], ["H", "2i", 0.3531, 0.1747, 0.5653], ["H", "2i", 0.4053, 0.0362, 0.3176], ["H", "2i", 0.4212, 0.8518, 0.642], ["H", "2i", 0.3862, 0.6087, 0.8512], ["H", "2i", 0.4258, 0.8707, 0.9829], ["H", "2i", 0.5065, 0.7147, 0.0894]], "relaxed_in": "r²SCAN+rVV10", "starting_structure": "a measured one from the Crystallography Open Database"}, "values": {"sites": {"Mn": {"Vzz_1e21_V_per_m2": 2.0, "asymmetry": 0.66, "Vzz_axis": "at 65° to its shortest bond (to O)", "isotope": "55Mn", "quadrupole_coupling_size_MHz": 16.0, "highest_NQR_line_MHz": 4.47}, "C1": {"Vzz_1e21_V_per_m2": 3.65, "asymmetry": 0.27}, "C2": {"Vzz_1e21_V_per_m2": 3.75, "asymmetry": 0.34}, "C3": {"Vzz_1e21_V_per_m2": -2.57, "asymmetry": 0.55}, "C4": {"Vzz_1e21_V_per_m2": 1.96, "asymmetry": 0.89}, "C5": {"Vzz_1e21_V_per_m2": 1.62, "asymmetry": 0.82}, "C6": {"Vzz_1e21_V_per_m2": 2.5, "asymmetry": 0.37}, "C7": {"Vzz_1e21_V_per_m2": 2.83, "asymmetry": 0.87}, "O1": {"Vzz_1e21_V_per_m2": -11.1, "asymmetry": 0.64, "isotope": "17O", "quadrupole_coupling_size_MHz": 6.89, "highest_NQR_line_MHz": 1.94}, "O2": {"Vzz_1e21_V_per_m2": -12.8, "asymmetry": 0.3, "isotope": "17O", "quadrupole_coupling_size_MHz": 7.89, "highest_NQR_line_MHz": 2.33}, "O3": {"Vzz_1e21_V_per_m2": -11.8, "asymmetry": 0.53, "isotope": "17O", "quadrupole_coupling_size_MHz": 7.29, "highest_NQR_line_MHz": 2.08}, "O4": {"Vzz_1e21_V_per_m2": -10.8, "asymmetry": 0.79, "isotope": "17O", "quadrupole_coupling_size_MHz": 6.7, "highest_NQR_line_MHz": 1.83}, "O5": {"Vzz_1e21_V_per_m2": -12.4, "asymmetry": 0.71, "isotope": "17O", "quadrupole_coupling_size_MHz": 7.65, "highest_NQR_line_MHz": 2.12}, "O6": {"Vzz_1e21_V_per_m2": -12.0, "asymmetry": 0.86, "isotope": "17O", "quadrupole_coupling_size_MHz": 7.4, "highest_NQR_line_MHz": 2.0}, "O7": {"Vzz_1e21_V_per_m2": -13.6, "asymmetry": 0.66, "isotope": "17O", "quadrupole_coupling_size_MHz": 8.4, "highest_NQR_line_MHz": 2.35}, "N1": {"Vzz_1e21_V_per_m2": -4.64, "asymmetry": 0.6, "isotope": "14N", "quadrupole_coupling_size_MHz": 2.3, "highest_NQR_line_MHz": 2.07}, "N2": {"Vzz_1e21_V_per_m2": -6.44, "asymmetry": 0.37, "isotope": "14N", "quadrupole_coupling_size_MHz": 3.18, "highest_NQR_line_MHz": 2.68}, "N3": {"Vzz_1e21_V_per_m2": -7.44, "asymmetry": 0.33, "isotope": "14N", "quadrupole_coupling_size_MHz": 3.68, "highest_NQR_line_MHz": 3.06}, "N4": {"Vzz_1e21_V_per_m2": -6.47, "asymmetry": 0.29, "isotope": "14N", "quadrupole_coupling_size_MHz": 3.2, "highest_NQR_line_MHz": 2.64}, "N5": {"Vzz_1e21_V_per_m2": -6.79, "asymmetry": 0.46, "isotope": "14N", "quadrupole_coupling_size_MHz": 3.36, "highest_NQR_line_MHz": 2.91}, "H1": {"Vzz_1e21_V_per_m2": 2.82, "asymmetry": 0.09, "isotope": "2H", "quadrupole_coupling_size_MHz": 0.195, "highest_NQR_line_MHz": 0.151}, "H2": {"Vzz_1e21_V_per_m2": 2.73, "asymmetry": 0.16, "isotope": "2H", "quadrupole_coupling_size_MHz": 0.189, "highest_NQR_line_MHz": 0.149}, "H3": {"Vzz_1e21_V_per_m2": 3.25, "asymmetry": 0.2, "isotope": "2H", "quadrupole_coupling_size_MHz": 0.225, "highest_NQR_line_MHz": 0.18}, "H4": {"Vzz_1e21_V_per_m2": 2.9, "asymmetry": 0.13, "isotope": "2H", "quadrupole_coupling_size_MHz": 0.201, "highest_NQR_line_MHz": 0.157}, "H5": {"Vzz_1e21_V_per_m2": 3.59, "asymmetry": 0.11, "isotope": "2H", "quadrupole_coupling_size_MHz": 0.248, "highest_NQR_line_MHz": 0.193}, "H6": {"Vzz_1e21_V_per_m2": 3.32, "asymmetry": 0.18, "isotope": "2H", "quadrupole_coupling_size_MHz": 0.23, "highest_NQR_line_MHz": 0.183}, "H7": {"Vzz_1e21_V_per_m2": 3.01, "asymmetry": 0.14, "isotope": "2H", "quadrupole_coupling_size_MHz": 0.208, "highest_NQR_line_MHz": 0.163}, "H8": {"Vzz_1e21_V_per_m2": 2.78, "asymmetry": 0.16, "isotope": "2H", "quadrupole_coupling_size_MHz": 0.192, "highest_NQR_line_MHz": 0.152}, "H9": {"Vzz_1e21_V_per_m2": 2.73, "asymmetry": 0.08, "isotope": "2H", "quadrupole_coupling_size_MHz": 0.189, "highest_NQR_line_MHz": 0.146}, "H10": {"Vzz_1e21_V_per_m2": 3.66, "asymmetry": 0.13, "isotope": "2H", "quadrupole_coupling_size_MHz": 0.253, "highest_NQR_line_MHz": 0.198}, "H11": {"Vzz_1e21_V_per_m2": 2.54, "asymmetry": 0.18, "isotope": "2H", "quadrupole_coupling_size_MHz": 0.175, "highest_NQR_line_MHz": 0.139}}}, "ground_state": {"method": "r²SCAN+rVV10", "program": "dft", "energy_above_hull_meV_per_atom": 108, "magnetic_order": "antiferromagnetic"}, "notes_on_the_results": {"notes": ["By Löwdin's projections, Mn's d orbitals hold 5.23 electrons, and dxy + dx²−y² − (dxz + dyz)/2 − dz² is +0.01, with z along the axis of Vzz. These counts move charge from anions to cations, so they compare only between sites with like neighbours, and to about 0.03 electron. A positive imbalance makes Vzz more positive, but uneven p orbitals, which aren't counted, often outweigh it.", "Where the asymmetry is near 1, Vzz's sign and axis say little.", "The remaining notes are on the crystal's structure and ground state.", "The crystal's relaxation moved far from the starting structure.", "Its volume ends 8% smaller and its cell's c ends 13% shorter than in the measured structure from which it began. The calculation leaves out thermal and zero-point expansion."]}, "run_times": {"this_property": ["r²SCAN+rVV10 single point with electric field gradients (62 atoms, 75 k-points, spin-polarised): 2.5 min on 16 vCPUs (AMD EPYC).", "r²SCAN+rVV10 single point (62 atoms, 75 k-points, spin-polarised): 3.0 min on 16 vCPUs (AMD EPYC).", "Together these used 87 vCPU-minutes."]}}